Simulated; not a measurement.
{"formula": "CsNa2Cl3", "space_group": "Immm", "property": "refractive index and optical absorption", "method": {"name": "r²SCAN+rVV10 by independent particles, moved to HSE06's gap, without excitons, local fields, phonons or spin–orbit coupling", "program": "dft", "known_error": "In our tests on 54 crystals with direct gaps over 1.2 eV, it missed the refractive index measured below the gap by 3% on average, while Abbe numbers were about a quarter too high, and absorption near the edge was often only half the measured."}, "notes": ["The onsets rest on HSE06's gap, which is too narrow in such halides, and leave out excitons, which lower a real edge and so take back part of that error. In our tests on five, that gap lay from 1.5 eV under the measured edge of absorption to 0.3 above it.", "The remaining notes are on the crystal's structure and ground state.", "The gap of a halide in r²SCAN+rVV10 is typically 25 to 35% too narrow, by our tests."], "caution": "The crystal's structure or ground state is in some doubt; see the notes after the results.", "values": {"refractive_index_at_long_wavelengths": 1.58, "electronic_permittivity": 2.49, "refractive_index_at_589_nm": 1.59, "refractive_index_at_589_nm_by_polarisation": {"along a": 1.6, "along b": 1.59, "along c": 1.59}, "birefringence_at_long_wavelengths": 0.005, "birefringence_at_589_nm": 0.005, "abbe_number": 49, "onset_of_direct_absorption_at_1_per_μm_eV": 6.29, "onset_above_band_gap_eV": 0.13, "onset_of_direct_absorption_at_10_per_μm_eV": 7.03, "direct_absorption_at_589_nm_per_μm": 0, "efficiency_of_an_ideal_solar_cell_0.5_μm_thick_by_direct_absorption_percent": 0.0}, "structure": {"cell": {"a": 4.419, "b": 5.528, "c": 14.101}, "sites": [["Cs", "2a", 0, 0, 0], ["Na", "4i", 0, 0, 0.3101], ["Cl", "2c", 0.5, 0.5, 0], ["Cl", "4j", 0.5, 0, 0.1986]], "relaxed_in": "r²SCAN+rVV10", "starting_structure": "a calculated one, made by putting other elements into a structure from the Materials Project or the Crystallography Open Database and relaxing it with the learned potential PET-OMat"}, "ground_state": {"method": "r²SCAN+rVV10", "program": "dft", "energy_above_hull_meV_per_atom": 34, "magnetic_order": "none"}, "notes_on_the_results": {"notes": ["Every transition is moved up by 0.78 eV, which makes the least direct gap 6.16 eV, as in HSE06. That is also its band gap.", "The transition across r²SCAN+rVV10's least direct gap, at Γ, is allowed: its Kane energy 2|p|²/m is 1.62 eV, as a mean over polarisations (0.00 along a, 4.9 along b and 0.00 along c).", "Some polarisation reaches 1 per μm at 6.18 eV, and at 6.50 eV all of them do, a spread of 0.32 eV. By axis, it is first reached at 6.36 eV along a, 6.18 eV along b and 6.50 eV along c.", "Up to 13 eV, the mean ε₂, smoothed by 0.1 eV, has peaks of 3.0 at 9.2 eV, 3.1 at 10.6 eV and 3.2 at 11.7 eV.", "The remaining notes are on the crystal's structure and ground state.", "Learned potentials relaxed some other structures of this formula and put them higher, and DFT didn't calculate them, so one may still be lower."]}, "run_times": {"this_property": ["HSE06 single point with band energies (6 atoms, 48 k-points, bands at 3 k-points): 13 s on 16 vCPUs (Intel Xeon).", "r²SCAN+rVV10 single point with independent-particle optics (6 atoms, 120 k-points, 60-point k-mesh for the optics, 56 bands, k·p interpolation between the k-points): 38 s on 4 vCPUs (Intel Xeon).", "r²SCAN+rVV10 single point with independent-particle optics (6 atoms, 120 k-points, 1 k-point for the optics, 18 empty bands): 20 s on 4 vCPUs (Intel Xeon).", "Together these used 7.3 vCPU-minutes."]}}